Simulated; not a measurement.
{"material": "Sc₃RuC₄ on Ge(111)", "family": "metallic compounds on silicon and germanium", "design": {"semiconductor": "Ge", "face": "(111)", "contact": "Sc3RuC4"}, "name": "Sc₃RuC₄ on Ge(111)", "semiconductor": "Ge", "semiconductor_face": "(111)", "contact": "Sc3RuC4", "contact_structure": "relaxed from COD 4302610", "contact_space_group": "Immm", "spin": "none, so any magnetic order is left out", "terminating_element": null, "segregated_element": null, "method": "Periodic cells of alternating semiconductor and contact, each with two interfaces and its own orientation of the contact, which takes the strain. The learned potential PET-MAD chose each cell's endings and arrangement. Our DFT code then relaxed all but the semiconductor's middle in r²SCAN (PAW, 480 eV). A barrier joins r²SCAN's Fermi level to the bulk's HSE06 band edges through the electrostatic potential in that middle, with spin–orbit coupling in the valence edge. It and the interface energy are means of the cell's two interfaces. The interface energy is against the bulk semiconductor and the strained contact, whose strain energy is the learned potential's, at the chemical potentials given, which are in the middle of any range that is left free, and against the pure element for any added atoms. That with no reservoir has each cell at the potentials that favour it least, of those that the two crystals allow. A relaxation has settled once its forces are under 0.12 eV/Å and the next step promises under 0.03 eV, or once they are under 0.35 eV/Å and two steps have gained under 0.03 eV.", "check_against_measurements": {"summary": "This method failed its comparison with measurements on such contacts. Against published barriers of 12 compound contacts on Si and Ge, half of them sputtered nitrides and most with one reading, it was 0.30 eV off (root mean square). The difference between two contacts was 0.36 eV off, which is worse than the 0.26 eV of predicting none, and had the right sign in only 7 of 18 pairs that differ by 0.2 eV or more. Three of the nitrides, including the worst miss, had an amorphous layer at the interface, which the calculation lacks, but it fails without them too. SiGe and interface energies are unchecked. So these values are this method's, and aren't known to be a real contact's.", "properties": {}}, "known_limit": "In the comparison with measurements, six of the seven contacts on Ge whose electron barriers were calculated under 0.35 eV measure 0.49 to 0.60 eV. So a low calculated electron barrier on Ge, or a high one for holes, is probably not a real contact's.", "notes": ["every interface is clean and at 0 K; the search lets the outer 3 to 4 Å of each crystal mix, which for a reactive metal can take up most or all of the contact, as that may be only 11 Å thick", "the search is short and can miss the lowest arrangement, and the barriers have no image lowering or band bending", "the k-mesh is shifted to leave out the zone's centre, so states at a band's very edge aren't sampled; a negative barrier means that the Fermi level lies in the band, and its size is rough", "VASP supplied the band edges' small steps from the k-mesh to the true extrema, and the spin–orbit shift"], "caution": "Some of these results are doubtful; see the notes after them.", "electron_barrier_eV": 0.54, "hole_barrier_eV": 0.11, "hse06_band_gap_eV": 0.65, "interface_energy_J_per_m2": 0.09, "interface_energy_with_no_reservoir_J_per_m2": 1.33, "values_are": "means over the cells", "cells_without_a_result": 0, "barrier_standard_error_eV": 0.07, "barrier_standard_error_is": "from the 0.14 eV by which such a contact's cells usually scatter", "chemical_potentials_against_the_elements_eV": {"Ge": 0.0, "Sc": -0.59, "Ru": -1.76, "C": -0.44}, "cells": [{"contact_face": "(013)", "contact_strains_percent": [6.9, 0.5], "area_angstrom2": 97.6, "formula": "C48Ge108Ru12Sc48", "electron_barrier_eV": 0.5, "hole_barrier_eV": 0.16, "interface_energy_J_per_m2": 0.16, "rough_electron_barriers_at_the_semiconductors_upper_and_lower_faces_from_the_field_in_its_middle_eV": [0.57, 0.42], "k_mesh": [4, 4, 1], "largest_force_eV_per_angstrom": 0.09, "relaxation_settled": true, "thickest_mixed_layer_angstrom": 2.3, "contact_atoms": 108, "contact_atoms_over_3.6_angstrom_from_the_semiconductors": 67, "structure_from_the_learned_potential": {"lattice_angstrom": [[-2.007, 10.427, 0.0], [-8.027, -6.951, 0.0], [0.721, -4.518, 38.897]], "species": ["Sc", "Sc", "Sc", "Sc", "Sc", "Sc", "C", "C", "C", "C", "C", "C", "Ru", "Ru", "C", "Ru", "C", "C", "C", "C", "C", "Sc", "Sc", "Sc", "Sc", "Sc", "Sc", "Sc", "Sc", "Sc", "Ge", "Ge", "Ge", "Ge", "Ge", "Ge", "Ge", "Ge", "Sc", "Ge", "Ge", "Ge", "Ge", "Sc", "Ge", "Ge", "Ge", "Ge", "Ge", "Ge", "Ge", "Ge", "Ge", "Ge", "Ge", "Ge", "Ge", "Ge", "Ge", "Ge", "Ge", "Ge", "Ge", "Ge", "Ge", "Ge", "Ge", "Ge", "Ge", "Ge", "Ge", "Ge", "Ge", "Ge", "Ge", "Ge", "Ge", "Ge", "Ge", "Ge", "Ge", "Ge", "Ge", "Ge", "Ge", "Ge", "Ge", "Ge", "Ge", "Ge", "Ge", "Ge", "Ge", "Ge", "Ge", "Ge", "Ge", "Ge", "Ge", "Ge", "Ge", "Ge", "Ge", "Ge", "Ge", "Ge", "Ge", "Ge", "Ge", "Ge", "Ge", "Ge", "Ge", "Ge", "Ge", "Ge", "Ge", "Ge", "Ge", "Ge", "Ge", "Ge", "Ge", "Ge", "Ge", "Ge", "Ge", "Ge", "Ge", "Ge", "Ge", "Ge", "Ge", "Ge", "Sc", "Ge", "Ge", "Ge", "Ge", "Ge", "Ge", "Sc", "Sc", "Sc", "Sc", "Sc", "Sc", "Sc", "Sc", "Sc", "C", "C", "C", "C", "Ru", "C", "C", "Ru", "Ru", "C", "C", "C", "C", "C", "C", "Sc", "Sc", "Sc", "Sc", "Sc", "Sc", "Sc", "Sc", "Sc", "C", "C", "C", "C", "C", "C", "Ru", "Ru", "Ru", "C", "C", "C", "C", "C", "C", "Sc", "Sc", "Sc", "Sc", "Sc", "Sc", "Sc", "Sc", "Sc", "C", "C", "C", "C", "C", "C", "Ru", "Ru", "Ru", "C", "C", "C", "C", "C", "C", "Sc", "Sc", "Sc"], "cartesian_positions_angstrom": [[-5.222, -4.335, -16.539], [-3.88, 4.955, -16.513], [-8.59, -3.118, -16.505], [-8.304, 3.067, -16.374], [-1.626, 0.727, -16.285], [-4.95, 1.884, -16.293], [-6.075, 4.028, -15.874], [-7.443, -5.231, -15.847], [-2.744, 2.852, -15.812], [-8.976, 1.122, -15.214], [-2.241, -1.207, -15.148], [-5.636, -0.02, -15.137], [-4.944, 7.126, -15.016], [-6.306, -2.166, -15.0], [-5.727, 5.045, -14.905], [-1.751, 6.006, -14.96], [-7.061, -4.232, -14.891], [-2.408, 3.871, -14.848], [-8.583, 2.181, -14.288], [-5.296, 1.058, -14.147], [-1.935, -0.153, -14.122], [-6.474, 3.113, -13.815], [-7.719, -6.18, -13.748], [-3.0, 1.904, -13.715], [-4.059, -0.967, -13.7], [-7.448, 0.224, -13.663], [-2.665, 8.39, -13.608], [-8.551, -2.998, -13.48], [-5.097, -4.106, -13.467], [-3.904, 5.089, -13.418], [-6.42, -1.892, -12.361], [-1.718, 6.173, -12.196], [-4.708, 7.328, -12.254], [-5.188, 0.964, -11.957], [-7.762, 4.362, -11.705], [-1.1, 2.01, -11.642], [-4.962, 3.42, -11.401], [-9.528, 2.793, -11.076], [-2.282, -0.341, -11.221], [-2.463, 3.958, -11.072], [-6.94, -3.966, -11.033], [-8.107, 0.726, -11.033], [-4.462, -1.97, -10.956], [-5.968, 5.807, -10.132], [-3.965, -0.047, -8.833], [-3.967, 7.022, -8.782], [-5.891, 3.412, -8.739], [-2.022, 10.376, -8.686], [-2.068, 3.585, -8.622], [-8.01, 0.073, -8.657], [-6.099, -3.515, -8.6], [-2.017, 1.188, -7.849], [-5.929, 1.115, -7.835], [-8.013, 4.543, -7.818], [-8.051, -2.254, -7.813], [-3.981, -2.295, -7.766], [-2.012, 8.11, -7.759], [-4.028, 4.74, -7.742], [-8.027, -2.317, -5.325], [-2.007, 8.11, -5.325], [-6.02, 1.158, -5.325], [-8.027, 4.634, -5.325], [-2.007, 1.158, -5.325], [-4.013, 4.634, -5.325], [-4.013, -2.317, -5.325], [-6.02, -1.158, -4.506], [-8.027, 2.317, -4.506], [-4.013, 2.317, -4.506], [-6.02, 5.793, -4.506], [-8.027, -4.634, -4.506], [-2.007, 5.793, -4.506], [-2.007, -1.158, -4.506], [-6.02, -1.158, -2.048], [-8.027, 2.317, -2.048], [-4.013, 2.317, -2.048], [-6.02, 5.793, -2.048], [-8.027, -4.634, -2.048], [-2.007, 5.793, -2.048], [-2.007, -1.158, -2.048], [-4.013, 0.0, -1.229], [-6.02, 3.476, -1.229], [-2.007, 3.476, -1.229], [-4.013, 6.951, -1.229], [-6.02, -3.476, -1.229], [-8.027, 0.0, -1.229], [-2.007, 10.427, -1.229], [-4.013, 0.0, 1.229], [-6.02, 3.476, 1.229], [-2.007, 3.476, 1.229], [-4.013, 6.951, 1.229], [-6.02, -3.476, 1.229], [-8.027, 0.0, 1.229], [0.0, 0.0, 1.229], [-2.007, 1.158, 2.048], [-4.013, 4.634, 2.048], [-8.027, -2.317, 2.048], [-2.007, 8.11, 2.048], [-4.013, -2.317, 2.048], [-6.02, 1.158, 2.048], [-8.027, 4.634, 2.048], [-2.007, 1.158, 4.506], [-4.013, 4.634, 4.506], [-8.027, -2.317, 4.506], [-2.007, 8.11, 4.506], [-4.013, -2.317, 4.506], [-6.02, 1.158, 4.506], [-8.027, 4.634, 4.506], [-8.027, -4.634, 5.325], [-2.007, 5.793, 5.325], [-6.02, -1.158, 5.325], [-8.027, 2.317, 5.325], [-2.007, -1.158, 5.325], [-4.013, 2.317, 5.325], [-6.02, 5.793, 5.325], [-6.055, 5.788, 7.737], [-4.065, 2.309, 7.762], [-1.91, -1.08, 7.78], [-1.977, 5.811, 7.809], [-8.083, 2.312, 7.821], [-7.997, -4.743, 7.822], [-6.122, -1.177, 7.823], [-4.056, 6.999, 8.434], [-4.038, -0.044, 8.466], [-2.011, 3.409, 8.489], [-6.054, 3.5, 8.596], [-6.015, -3.533, 8.697], [-8.091, 0.06, 8.827], [-9.986, 3.454, 8.937], [-4.51, 0.07, 10.842], [-3.93, 7.256, 10.839], [-2.094, 3.202, 10.924], [-5.955, 4.134, 10.996], [-1.659, 7.897, 11.289], [-5.776, -4.044, 11.194], [-7.228, -0.33, 11.428], [-3.687, 4.983, 11.575], [-8.028, -2.818, 11.63], [-9.717, 3.41, 11.809], [-4.106, -2.147, 11.885], [-2.696, 1.034, 12.123], [-6.456, 2.159, 12.336], [-0.611, 2.102, 13.356], [-7.553, 4.443, 13.351], [-1.734, -1.183, 13.52], [-4.12, 3.19, 13.469], [-5.114, 0.121, 13.65], [-1.516, 5.346, 13.632], [-8.574, 1.289, 13.732], [-4.762, 6.395, 13.749], [-6.249, -2.758, 13.728], [-7.293, -0.632, 14.033], [-3.958, -1.954, 14.021], [-2.71, 7.368, 14.241], [-2.161, 3.359, 14.782], [-2.737, 1.205, 14.848], [-5.55, 4.52, 14.836], [-6.844, -4.739, 14.83], [-6.349, 2.504, 14.979], [-9.605, 3.584, 14.993], [-3.543, -0.869, 15.006], [-6.93, 0.364, 15.116], [-2.31, 8.417, 15.186], [-1.766, 4.361, 15.73], [-5.168, 5.531, 15.8], [-6.51, -3.698, 15.782], [-4.284, -2.743, 16.216], [-7.609, -1.547, 16.222], [-2.929, 6.462, 16.317], [-3.992, 3.428, 16.466], [-0.656, 2.283, 16.444], [-7.377, 4.642, 16.466], [-8.428, 1.52, 16.705], [-1.75, -0.829, 16.642], [-5.07, 0.393, 16.618], [-2.849, 1.316, 17.033], [-6.217, 2.51, 17.103], [-9.555, 3.654, 17.124], [-9.074, -0.449, 17.818], [-4.439, 7.668, 17.806], [-5.738, -1.578, 17.78], [-1.661, 4.385, 17.918], [-5.196, 5.598, 17.941], [-6.522, -3.649, 17.936], [-5.862, 3.499, 18.071], [-7.209, -5.766, 18.07], [-2.504, 2.315, 18.017], [-4.071, 8.663, 18.756], [-5.378, -0.578, 18.725], [-8.76, 0.566, 18.769], [-6.528, 1.55, 19.242], [-9.898, 2.706, 19.242], [-3.176, 0.394, 19.196], [-4.27, -2.7, 19.412], [-7.57, -1.49, 19.438], [-2.941, 6.542, 19.413], [-7.348, 4.659, 19.622], [-0.645, 2.338, 19.624], [-3.975, 3.504, 19.586], [-1.753, 4.478, 20.062], [-5.13, 5.633, 20.09], [-6.462, -3.622, 20.087], [-8.013, 2.715, 20.788], [-1.322, 0.397, 20.792], [-4.641, 1.555, 20.764], [-8.815, 0.651, 20.906], [-4.049, 8.722, 20.916], [-5.279, -0.559, 20.885], [-4.77, 6.629, 21.046], [-6.09, -2.633, 21.043], [-1.438, 5.485, 21.022], [-0.974, 1.4, 21.76], [-4.301, 2.555, 21.725], [-7.651, 3.709, 21.751], [-5.438, 4.676, 22.182], [-6.795, -4.584, 22.196], [-2.105, 3.544, 22.177]]}, "structure_relaxed_in_r2scan": {"lattice_angstrom": [[-2.007, 10.427, 0.0], [-8.027, -6.951, 0.0], [0.745, -4.534, 38.906]], "species": ["Sc", "Sc", "Sc", "Sc", "Sc", "Sc", "C", "C", "C", "C", "C", "C", "Ru", "Ru", "C", "Ru", "C", "C", "C", "C", "C", "Sc", "Sc", "Sc", "Sc", "Sc", "Sc", "Sc", "Sc", "Sc", "Ge", "Ge", "Ge", "Ge", "Ge", "Ge", "Ge", "Ge", "Sc", "Ge", "Ge", "Ge", "Ge", "Sc", "Ge", "Ge", "Ge", "Ge", "Ge", "Ge", "Ge", "Ge", "Ge", "Ge", "Ge", "Ge", "Ge", "Ge", "Ge", "Ge", "Ge", "Ge", "Ge", "Ge", "Ge", "Ge", "Ge", "Ge", "Ge", "Ge", "Ge", "Ge", "Ge", "Ge", "Ge", "Ge", "Ge", "Ge", "Ge", "Ge", "Ge", "Ge", "Ge", "Ge", "Ge", "Ge", "Ge", "Ge", "Ge", "Ge", "Ge", "Ge", "Ge", "Ge", "Ge", "Ge", "Ge", "Ge", "Ge", "Ge", "Ge", "Ge", "Ge", "Ge", "Ge", "Ge", "Ge", "Ge", "Ge", "Ge", "Ge", "Ge", "Ge", "Ge", "Ge", "Ge", "Ge", "Ge", "Ge", "Ge", "Ge", "Ge", "Ge", "Ge", "Ge", "Ge", "Ge", "Ge", "Ge", "Ge", "Ge", "Ge", "Ge", "Ge", "Sc", "Ge", "Ge", "Ge", "Ge", "Ge", "Ge", "Sc", "Sc", "Sc", "Sc", "Sc", "Sc", "Sc", "Sc", "Sc", "C", "C", "C", "C", "Ru", "C", "C", "Ru", "Ru", "C", "C", "C", "C", "C", "C", "Sc", "Sc", "Sc", "Sc", "Sc", "Sc", "Sc", "Sc", "Sc", "C", "C", "C", "C", "C", "C", "Ru", "Ru", "Ru", "C", "C", "C", "C", "C", "C", "Sc", "Sc", "Sc", "Sc", "Sc", "Sc", "Sc", "Sc", "Sc", "C", "C", "C", "C", "C", "C", "Ru", "Ru", "Ru", "C", "C", "C", "C", "C", "C", "Sc", "Sc", "Sc"], "cartesian_positions_angstrom": [[-5.248, -4.354, -16.531], [-3.909, 4.946, -16.507], [-8.602, -3.128, -16.481], [-8.336, 3.069, -16.37], [-1.639, 0.727, -16.3], [-4.972, 1.876, -16.298], [-6.093, 4.033, -15.857], [-7.446, -5.216, -15.843], [-2.763, 2.862, -15.8], [-9.012, 1.12, -15.228], [-2.26, -1.206, -15.15], [-5.667, -0.022, -15.135], [-4.877, 7.066, -14.996], [-6.364, -2.15, -14.993], [-5.737, 5.032, -14.888], [-1.837, 5.996, -14.969], [-7.09, -4.206, -14.887], [-2.446, 3.881, -14.847], [-8.583, 2.175, -14.286], [-5.315, 1.047, -14.144], [-1.946, -0.137, -14.124], [-6.514, 3.088, -13.811], [-7.729, -6.158, -13.734], [-3.012, 1.883, -13.712], [-4.074, -1.013, -13.711], [-7.509, 0.2, -13.682], [-2.685, 8.408, -13.621], [-8.579, -3.015, -13.444], [-5.107, -4.104, -13.452], [-3.931, 5.049, -13.383], [-6.454, -1.894, -12.328], [-1.763, 6.154, -12.142], [-4.69, 7.319, -12.225], [-5.225, 0.899, -11.999], [-7.761, 4.357, -11.665], [-1.138, 1.99, -11.571], [-5.06, 3.385, -11.329], [-9.533, 2.766, -11.082], [-2.294, -0.393, -11.199], [-2.507, 3.958, -11.047], [-6.956, -3.968, -11.018], [-8.168, 0.694, -10.999], [-4.486, -1.962, -10.966], [-6.004, 5.88, -10.045], [-3.974, -0.06, -8.816], [-3.937, 7.005, -8.787], [-5.895, 3.381, -8.704], [-2.036, 10.369, -8.694], [-2.105, 3.557, -8.616], [-8.029, 0.054, -8.628], [-6.142, -3.498, -8.578], [-2.038, 1.165, -7.836], [-5.938, 1.078, -7.818], [-8.034, 4.546, -7.837], [-8.104, -2.268, -7.798], [-3.982, -2.321, -7.768], [-2.018, 8.113, -7.742], [-4.047, 4.735, -7.742], [-8.027, -2.317, -5.325], [-2.007, 8.11, -5.325], [-6.02, 1.158, -5.325], [-8.027, 4.634, -5.325], [-2.007, 1.158, -5.325], [-4.013, 4.634, -5.325], [-4.013, -2.317, -5.325], [-6.02, -1.158, -4.506], [-8.027, 2.317, -4.506], [-4.013, 2.317, -4.506], [-6.02, 5.793, -4.506], [-8.027, -4.634, -4.506], [-2.007, 5.793, -4.506], [-2.007, -1.158, -4.506], [-6.02, -1.158, -2.048], [-8.027, 2.317, -2.048], [-4.013, 2.317, -2.048], [-6.02, 5.793, -2.048], [-8.027, -4.634, -2.048], [-2.007, 5.793, -2.048], [-2.007, -1.158, -2.048], [-4.013, 0.0, -1.229], [-6.02, 3.476, -1.229], [-2.007, 3.476, -1.229], [-4.013, 6.951, -1.229], [-6.02, -3.476, -1.229], [-8.027, 0.0, -1.229], [-2.007, 10.427, -1.229], [-4.013, 0.0, 1.229], [-6.02, 3.476, 1.229], [-2.007, 3.476, 1.229], [-4.013, 6.951, 1.229], [-6.02, -3.476, 1.229], [-8.027, 0.0, 1.229], [0.0, 0.0, 1.229], [-2.007, 1.158, 2.048], [-4.013, 4.634, 2.048], [-8.027, -2.317, 2.048], [-2.007, 8.11, 2.048], [-4.013, -2.317, 2.048], [-6.02, 1.158, 2.048], [-8.027, 4.634, 2.048], [-2.007, 1.158, 4.506], [-4.013, 4.634, 4.506], [-8.027, -2.317, 4.506], [-2.007, 8.11, 4.506], [-4.013, -2.317, 4.506], [-6.02, 1.158, 4.506], [-8.027, 4.634, 4.506], [-8.027, -4.634, 5.325], [-2.007, 5.793, 5.325], [-6.02, -1.158, 5.325], [-8.027, 2.317, 5.325], [-2.007, -1.158, 5.325], [-4.013, 2.317, 5.325], [-6.02, 5.793, 5.325], [-6.054, 5.795, 7.73], [-4.053, 2.31, 7.762], [-1.929, -1.077, 7.772], [-1.974, 5.807, 7.798], [-8.077, 2.315, 7.823], [-7.987, -4.74, 7.837], [-6.114, -1.183, 7.826], [-4.051, 6.998, 8.384], [-4.044, -0.042, 8.472], [-2.0, 3.412, 8.474], [-6.033, 3.505, 8.577], [-5.994, -3.529, 8.712], [-8.088, 0.051, 8.802], [-9.999, 3.439, 8.922], [-4.475, 0.039, 10.871], [-3.887, 7.25, 10.782], [-2.034, 3.234, 10.908], [-5.869, 4.125, 10.967], [-1.657, 7.864, 11.369], [-5.651, -4.079, 11.207], [-7.24, -0.313, 11.439], [-3.62, 5.011, 11.567], [-7.947, -2.823, 11.6], [-9.569, 3.418, 11.739], [-3.996, -2.148, 11.894], [-2.675, 1.073, 12.094], [-6.488, 2.198, 12.302], [-0.595, 2.109, 13.317], [-7.516, 4.464, 13.369], [-1.687, -1.123, 13.535], [-4.109, 3.225, 13.438], [-5.089, 0.138, 13.65], [-1.489, 5.333, 13.652], [-8.54, 1.31, 13.744], [-4.71, 6.422, 13.74], [-6.232, -2.749, 13.726], [-7.282, -0.641, 14.012], [-4.03, -1.937, 14.036], [-2.721, 7.417, 14.235], [-2.15, 3.364, 14.792], [-2.715, 1.241, 14.88], [-5.52, 4.531, 14.833], [-6.841, -4.744, 14.847], [-6.258, 2.488, 14.957], [-9.661, 3.648, 15.009], [-3.514, -0.889, 15.015], [-6.904, 0.362, 15.105], [-2.248, 8.447, 15.196], [-1.776, 4.37, 15.747], [-5.167, 5.539, 15.799], [-6.501, -3.717, 15.789], [-4.264, -2.763, 16.223], [-7.594, -1.535, 16.244], [-2.912, 6.492, 16.316], [-3.968, 3.481, 16.476], [-0.651, 2.316, 16.442], [-7.344, 4.613, 16.456], [-8.408, 1.531, 16.687], [-1.745, -0.831, 16.629], [-5.048, 0.383, 16.63], [-2.83, 1.34, 17.065], [-6.184, 2.513, 17.114], [-9.528, 3.673, 17.156], [-9.052, -0.451, 17.811], [-4.427, 7.67, 17.801], [-5.724, -1.58, 17.778], [-1.628, 4.387, 17.939], [-5.23, 5.622, 17.958], [-6.498, -3.656, 17.954], [-5.848, 3.51, 18.079], [-7.191, -5.748, 18.084], [-2.486, 2.345, 18.039], [-4.066, 8.664, 18.767], [-5.358, -0.588, 18.74], [-8.759, 0.568, 18.773], [-6.51, 1.55, 19.246], [-9.901, 2.697, 19.25], [-3.162, 0.388, 19.204], [-4.257, -2.71, 19.411], [-7.55, -1.465, 19.468], [-2.942, 6.526, 19.392], [-7.336, 4.646, 19.644], [-0.616, 2.352, 19.644], [-3.966, 3.497, 19.602], [-1.74, 4.481, 20.074], [-5.126, 5.627, 20.105], [-6.454, -3.623, 20.105], [-8.015, 2.686, 20.805], [-1.308, 0.375, 20.804], [-4.648, 1.533, 20.778], [-8.852, 0.657, 20.904], [-4.07, 8.711, 20.916], [-5.223, -0.597, 20.892], [-4.772, 6.621, 21.067], [-6.067, -2.636, 21.062], [-1.44, 5.497, 21.038], [-0.98, 1.373, 21.77], [-4.293, 2.529, 21.734], [-7.655, 3.681, 21.762], [-5.424, 4.656, 22.207], [-6.791, -4.574, 22.216], [-2.089, 3.539, 22.199]]}}, {"contact_face": "(013)", "contact_strains_percent": [6.9, 0.5], "area_angstrom2": 97.6, "formula": "C48Ge107Ru12Sc48", "electron_barrier_eV": 0.41, "hole_barrier_eV": 0.25, "interface_energy_J_per_m2": 0.26, "depth_of_the_deepest_atom_whose_bonding_differs_from_the_bulks_angstrom": 4.1, "k_mesh": [4, 4, 1], "largest_force_eV_per_angstrom": 0.106, "relaxation_settled": true, "thickest_mixed_layer_angstrom": 2.0, "contact_atoms": 108, "contact_atoms_over_3.6_angstrom_from_the_semiconductors": 69, "structure_from_the_learned_potential": {"lattice_angstrom": [[-2.007, 10.427, 0.0], [-8.027, -6.951, 0.0], [0.041, -0.297, 38.98]], "species": ["Sc", "Sc", "Sc", "Sc", "Sc", "Sc", "C", "C", "C", "C", "C", "C", "Ru", "C", "C", "Ru", "C", "Ru", "C", "C", "C", "Sc", "Sc", "Sc", "Sc", "Sc", "Sc", "Sc", "Sc", "Sc", "Ge", "Ge", "Ge", "Ge", "Ge", "Ge", "Ge", "Ge", "Ge", "Ge", "Ge", "Ge", "Sc", "Ge", "Ge", "Ge", "Ge", "Ge", "Ge", "Ge", "Ge", "Ge", "Ge", "Ge", "Ge", "Ge", "Ge", "Ge", "Ge", "Ge", "Ge", "Ge", "Ge", "Ge", "Ge", "Ge", "Ge", "Ge", "Ge", "Ge", "Ge", "Ge", "Ge", "Ge", "Ge", "Ge", "Ge", "Ge", "Ge", "Ge", "Ge", "Ge", "Ge", "Ge", "Ge", "Ge", "Ge", "Ge", "Ge", "Ge", "Ge", "Ge", "Ge", "Ge", "Ge", "Ge", "Ge", "Ge", "Ge", "Ge", "Ge", "Ge", "Ge", "Ge", "Ge", "Ge", "Ge", "Ge", "Ge", "Ge", "Ge", "Ge", "Ge", "Ge", "Ge", "Ge", "Ge", "Ge", "Ge", "Ge", "Ge", "Ge", "Ge", "Ge", "Ge", "Ge", "Ge", "Sc", "Ge", "Ge", "Ge", "Ge", "Ge", "Sc", "Ge", "Ge", "Ge", "Ge", "Ge", "Ge", "Sc", "Sc", "Sc", "Sc", "Sc", "Sc", "Sc", "Sc", "Sc", "C", "C", "C", "C", "Ru", "C", "Ru", "C", "Ru", "C", "C", "C", "C", "C", "C", "Sc", "Sc", "Sc", "Sc", "Sc", "Sc", "Sc", "Sc", "Sc", "C", "C", "C", "C", "C", "C", "Ru", "Ru", "Ru", "C", "C", "C", "C", "C", "C", "Sc", "Sc", "Sc", "Sc", "Sc", "Sc", "Sc", "Sc", "Sc", "C", "C", "C", "C", "C", "C", "Ru", "Ru", "Ru", "C", "C", "C", "C", "C", "C", "Sc", "Sc", "Sc"], "cartesian_positions_angstrom": [[-6.306, -4.42, -16.604], [-7.006, -0.961, -16.595], [-7.652, 2.525, -16.583], [-2.157, 5.382, -16.407], [-2.819, 8.868, -16.41], [-1.497, 1.906, -16.377], [-7.572, -6.459, -15.921], [-8.254, -3.009, -15.923], [-8.899, 0.478, -15.918], [-2.831, -1.972, -15.231], [-4.208, 4.979, -15.189], [-3.526, 1.52, -15.173], [-5.016, -2.316, -15.049], [-7.224, -2.758, -14.961], [-8.528, 4.141, -14.959], [-6.339, 4.603, -15.019], [-7.856, 0.675, -14.952], [-5.657, 1.044, -15.004], [-3.083, 5.16, -14.32], [-3.744, 8.761, -14.326], [-2.425, 1.748, -14.264], [-0.498, 0.257, -13.814], [-1.85, 7.218, -13.824], [-1.241, 3.769, -13.813], [-6.177, -4.367, -13.638], [-7.466, 2.6, -13.572], [-4.756, 6.717, -13.603], [-3.433, -0.285, -13.598], [-6.909, -0.951, -13.518], [-4.132, 3.198, -13.522], [-4.751, -2.287, -12.345], [-5.551, 0.999, -12.222], [-6.099, 4.794, -12.172], [-8.119, -4.687, -11.737], [-9.331, 1.896, -11.643], [-8.786, -1.158, -11.477], [-3.026, 6.938, -11.234], [-2.16, 3.536, -11.103], [-0.976, 0.107, -10.977], [-5.786, -4.092, -10.952], [-6.792, 2.757, -10.918], [-3.396, 1.088, -10.897], [-6.037, -0.992, -10.325], [-3.876, 6.943, -8.829], [-8.088, 0.041, -8.834], [-2.011, 3.522, -8.64], [-4.01, 0.124, -8.632], [-0.161, 0.014, -8.627], [-6.099, 3.377, -8.605], [-5.957, -3.499, -8.567], [-3.885, -2.295, -7.889], [-4.047, 4.658, -7.859], [-8.026, -2.252, -7.815], [-8.101, 4.589, -7.798], [-2.003, 8.116, -7.791], [-6.092, 1.103, -7.734], [-2.043, 1.242, -7.704], [-8.027, -2.317, -5.325], [-2.007, 8.11, -5.325], [-6.02, 1.158, -5.325], [-8.027, 4.634, -5.325], [-2.007, 1.158, -5.325], [-4.013, 4.634, -5.325], [-4.013, -2.317, -5.325], [-6.02, -1.158, -4.506], [-8.027, 2.317, -4.506], [-4.013, 2.317, -4.506], [-6.02, 5.793, -4.506], [-8.027, -4.634, -4.506], [-2.007, 5.793, -4.506], [-2.007, -1.158, -4.506], [-6.02, -1.158, -2.048], [-8.027, 2.317, -2.048], [-4.013, 2.317, -2.048], [-6.02, 5.793, -2.048], [-8.027, -4.634, -2.048], [-2.007, 5.793, -2.048], [-2.007, -1.158, -2.048], [-4.013, 0.0, -1.229], [-6.02, 3.476, -1.229], [-2.007, 3.476, -1.229], [-4.013, 6.951, -1.229], [-6.02, -3.476, -1.229], [-8.027, 0.0, -1.229], [-2.007, 10.427, -1.229], [-4.013, 0.0, 1.229], [-6.02, 3.476, 1.229], [-2.007, 3.476, 1.229], [-4.013, 6.951, 1.229], [-6.02, -3.476, 1.229], [-8.027, 0.0, 1.229], [0.0, 0.0, 1.229], [-2.007, 1.158, 2.048], [-4.013, 4.634, 2.048], [-8.027, -2.317, 2.048], [-2.007, 8.11, 2.048], [-4.013, -2.317, 2.048], [-6.02, 1.158, 2.048], [-8.027, 4.634, 2.048], [-2.007, 1.158, 4.506], [-4.013, 4.634, 4.506], [-8.027, -2.317, 4.506], [-2.007, 8.11, 4.506], [-4.013, -2.317, 4.506], [-6.02, 1.158, 4.506], [-8.027, 4.634, 4.506], [-8.027, -4.634, 5.325], [-2.007, 5.793, 5.325], [-6.02, -1.158, 5.325], [-8.027, 2.317, 5.325], [-2.007, -1.158, 5.325], [-4.013, 2.317, 5.325], [-6.02, 5.793, 5.325], [-5.978, 5.834, 7.753], [-8.105, 2.314, 7.766], [-1.991, 5.803, 7.775], [-3.968, 2.317, 7.803], [-1.966, -1.07, 7.791], [-5.971, -1.061, 7.78], [-7.959, -4.724, 7.854], [-5.946, -3.381, 8.535], [-6.163, 3.556, 8.63], [-1.909, 3.479, 8.61], [-3.995, 7.025, 8.61], [-8.03, -0.012, 8.659], [-3.947, -0.003, 8.83], [-10.009, 3.414, 8.905], [-4.734, 2.243, 10.532], [-7.667, 3.876, 10.805], [-5.083, -2.834, 10.776], [-1.493, 3.993, 10.997], [-8.511, -0.583, 11.051], [-4.257, 7.092, 11.071], [-2.002, 9.003, 11.5], [-2.913, 0.408, 11.492], [-3.819, 4.628, 11.545], [-0.543, 1.582, 11.992], [-6.187, -0.876, 12.035], [-6.95, 2.1, 12.296], [-5.76, -4.582, 12.325], [-4.146, -2.421, 13.285], [-5.673, 4.344, 13.413], [-7.675, -3.071, 13.542], [-4.834, 0.913, 13.491], [-8.288, 0.24, 13.702], [-8.835, 3.764, 13.746], [-2.59, 3.225, 13.685], [-3.192, 6.538, 13.643], [-1.822, -0.238, 13.861], [-1.996, 8.698, 13.976], [-0.679, 1.824, 14.15], [-1.368, 5.212, 14.232], [-5.257, 6.313, 14.778], [-5.446, -4.36, 14.906], [-3.874, -0.715, 14.882], [-6.068, -1.15, 14.943], [-4.603, 2.805, 14.869], [-6.738, 2.264, 14.992], [-7.603, -4.915, 15.121], [-8.991, 1.939, 15.111], [-8.289, -1.544, 15.185], [-4.206, 6.473, 15.745], [-3.543, 3.023, 15.812], [-2.839, -0.474, 15.864], [-2.889, 8.503, 16.256], [-1.587, 1.627, 16.3], [-2.275, 5.066, 16.306], [-5.5, 4.462, 16.444], [-4.082, -2.515, 16.463], [-7.32, -3.112, 16.676], [-7.981, 0.335, 16.694], [-8.642, 3.843, 16.658], [-4.743, 0.955, 16.538], [-6.701, 2.389, 17.11], [-5.362, -4.534, 17.084], [-6.022, -1.085, 17.11], [-1.325, 3.434, 17.836], [-1.987, 6.922, 17.834], [-0.641, -0.043, 17.819], [-3.517, 3.105, 17.961], [-4.156, 6.48, 17.945], [-2.797, -0.524, 17.97], [-6.334, 6.082, 18.062], [-4.989, -0.884, 18.082], [-5.67, 2.615, 18.08], [-8.965, 0.159, 18.782], [-9.637, 3.652, 18.764], [-8.308, -3.326, 18.782], [-6.341, -4.731, 19.227], [-7.008, -1.263, 19.254], [-7.678, 2.224, 19.251], [-2.848, 8.549, 19.445], [-1.561, 1.585, 19.429], [-2.175, 5.075, 19.463], [-4.05, -2.499, 19.638], [-4.714, 0.99, 19.649], [-5.394, 4.466, 19.647], [-3.456, 3.033, 20.119], [-4.11, 6.507, 20.104], [-2.771, -0.455, 20.115], [-6.073, -2.886, 20.799], [-6.733, 0.596, 20.82], [-7.407, 4.07, 20.814], [-8.242, -3.361, 20.918], [-8.91, 0.186, 20.92], [-9.587, 3.698, 20.915], [-3.069, 6.704, 21.059], [-1.732, -0.234, 21.064], [-2.414, 3.226, 21.069], [-5.694, 0.786, 21.795], [-6.366, 4.266, 21.784], [-5.035, -2.672, 21.768], [-5.1, 6.332, 22.225], [-3.755, -0.628, 22.22], [-4.437, 2.836, 22.252]]}, "structure_relaxed_in_r2scan": {"lattice_angstrom": [[-2.007, 10.427, 0.0], [-8.027, -6.951, 0.0], [0.035, -0.299, 38.978]], "species": ["Sc", "Sc", "Sc", "Sc", "Sc", "Sc", "C", "C", "C", "C", "C", "C", "Ru", "C", "C", "Ru", "C", "Ru", "C", "C", "C", "Sc", "Sc", "Sc", "Sc", "Sc", "Sc", "Sc", "Sc", "Sc", "Ge", "Ge", "Ge", "Ge", "Ge", "Ge", "Ge", "Ge", "Ge", "Ge", "Ge", "Ge", "Sc", "Ge", "Ge", "Ge", "Ge", "Ge", "Ge", "Ge", "Ge", "Ge", "Ge", "Ge", "Ge", "Ge", "Ge", "Ge", "Ge", "Ge", "Ge", "Ge", "Ge", "Ge", "Ge", "Ge", "Ge", "Ge", "Ge", "Ge", "Ge", "Ge", "Ge", "Ge", "Ge", "Ge", "Ge", "Ge", "Ge", "Ge", "Ge", "Ge", "Ge", "Ge", "Ge", "Ge", "Ge", "Ge", "Ge", "Ge", "Ge", "Ge", "Ge", "Ge", "Ge", "Ge", "Ge", "Ge", "Ge", "Ge", "Ge", "Ge", "Ge", "Ge", "Ge", "Ge", "Ge", "Ge", "Ge", "Ge", "Ge", "Ge", "Ge", "Ge", "Ge", "Ge", "Ge", "Ge", "Ge", "Ge", "Ge", "Ge", "Ge", "Ge", "Ge", "Ge", "Ge", "Sc", "Ge", "Ge", "Ge", "Ge", "Ge", "Sc", "Ge", "Ge", "Ge", "Ge", "Ge", "Ge", "Sc", "Sc", "Sc", "Sc", "Sc", "Sc", "Sc", "Sc", "Sc", "C", "C", "C", "C", "Ru", "C", "Ru", "C", "Ru", "C", "C", "C", "C", "C", "C", "Sc", "Sc", "Sc", "Sc", "Sc", "Sc", "Sc", "Sc", "Sc", "C", "C", "C", "C", "C", "C", "Ru", "Ru", "Ru", "C", "C", "C", "C", "C", "C", "Sc", "Sc", "Sc", "Sc", "Sc", "Sc", "Sc", "Sc", "Sc", "C", "C", "C", "C", "C", "C", "Ru", "Ru", "Ru", "C", "C", "C", "C", "C", "C", "Sc", "Sc", "Sc"], "cartesian_positions_angstrom": [[-6.336, -4.422, -16.592], [-7.013, -0.963, -16.583], [-7.708, 2.52, -16.591], [-2.177, 5.365, -16.42], [-2.832, 8.871, -16.417], [-1.529, 1.914, -16.402], [-7.574, -6.448, -15.914], [-8.252, -3.003, -15.911], [-8.891, 0.48, -15.925], [-2.845, -1.97, -15.264], [-4.217, 4.998, -15.224], [-3.55, 1.528, -15.186], [-5.022, -2.405, -15.057], [-7.228, -2.773, -14.954], [-8.538, 4.154, -14.95], [-6.38, 4.644, -15.024], [-7.844, 0.68, -14.954], [-5.689, 1.08, -15.016], [-3.1, 5.139, -14.324], [-3.756, 8.772, -14.334], [-2.435, 1.742, -14.282], [-0.544, 0.265, -13.81], [-1.842, 7.198, -13.852], [-1.277, 3.771, -13.798], [-6.233, -4.376, -13.605], [-7.509, 2.588, -13.554], [-4.752, 6.737, -13.607], [-3.479, -0.31, -13.675], [-6.926, -0.973, -13.512], [-4.178, 3.218, -13.557], [-4.773, -2.276, -12.325], [-5.594, 0.968, -12.191], [-6.144, 4.802, -12.133], [-8.138, -4.687, -11.737], [-9.363, 1.872, -11.686], [-8.813, -1.194, -11.506], [-3.005, 6.908, -11.233], [-2.232, 3.4, -11.075], [-0.872, 0.107, -10.894], [-5.811, -4.078, -10.948], [-6.821, 2.764, -10.908], [-3.372, 0.99, -10.964], [-6.12, -1.022, -10.329], [-3.883, 6.947, -8.828], [-8.073, 0.077, -8.807], [-2.014, 3.52, -8.636], [-4.007, 0.124, -8.634], [-0.148, 0.022, -8.542], [-6.089, 3.388, -8.604], [-5.964, -3.505, -8.54], [-3.888, -2.29, -7.893], [-4.035, 4.665, -7.855], [-8.037, -2.236, -7.82], [-8.081, 4.582, -7.783], [-2.002, 8.107, -7.78], [-6.08, 1.114, -7.732], [-2.047, 1.25, -7.698], [-8.027, -2.317, -5.325], [-2.007, 8.11, -5.325], [-6.02, 1.158, -5.325], [-8.027, 4.634, -5.325], [-2.007, 1.158, -5.325], [-4.013, 4.634, -5.325], [-4.013, -2.317, -5.325], [-6.02, -1.158, -4.506], [-8.027, 2.317, -4.506], [-4.013, 2.317, -4.506], [-6.02, 5.793, -4.506], [-8.027, -4.634, -4.506], [-2.007, 5.793, -4.506], [-2.007, -1.158, -4.506], [-6.02, -1.158, -2.048], [-8.027, 2.317, -2.048], [-4.013, 2.317, -2.048], [-6.02, 5.793, -2.048], [-8.027, -4.634, -2.048], [-2.007, 5.793, -2.048], [-2.007, -1.158, -2.048], [-4.013, 0.0, -1.229], [-6.02, 3.476, -1.229], [-2.007, 3.476, -1.229], [-4.013, 6.951, -1.229], [-6.02, -3.476, -1.229], [-8.027, 0.0, -1.229], [-2.007, 10.427, -1.229], [-4.013, 0.0, 1.229], [-6.02, 3.476, 1.229], [-2.007, 3.476, 1.229], [-4.013, 6.951, 1.229], [-6.02, -3.476, 1.229], [-8.027, 0.0, 1.229], [0.0, 0.0, 1.229], [-2.007, 1.158, 2.048], [-4.013, 4.634, 2.048], [-8.027, -2.317, 2.048], [-2.007, 8.11, 2.048], [-4.013, -2.317, 2.048], [-6.02, 1.158, 2.048], [-8.027, 4.634, 2.048], [-2.007, 1.158, 4.506], [-4.013, 4.634, 4.506], [-8.027, -2.317, 4.506], [-2.007, 8.11, 4.506], [-4.013, -2.317, 4.506], [-6.02, 1.158, 4.506], [-8.027, 4.634, 4.506], [-8.027, -4.634, 5.325], [-2.007, 5.793, 5.325], [-6.02, -1.158, 5.325], [-8.027, 2.317, 5.325], [-2.007, -1.158, 5.325], [-4.013, 2.317, 5.325], [-6.02, 5.793, 5.325], [-5.988, 5.849, 7.738], [-8.125, 2.317, 7.758], [-1.999, 5.788, 7.768], [-3.975, 2.337, 7.825], [-1.942, -1.101, 7.766], [-5.987, -1.084, 7.808], [-7.988, -4.755, 7.844], [-5.971, -3.421, 8.514], [-6.199, 3.587, 8.618], [-1.904, 3.472, 8.629], [-3.995, 7.008, 8.612], [-8.037, -0.008, 8.622], [-3.902, -0.01, 8.77], [-10.036, 3.393, 8.902], [-4.746, 2.358, 10.54], [-7.681, 3.869, 10.743], [-5.06, -2.89, 10.73], [-1.497, 4.068, 10.987], [-8.505, -0.546, 11.015], [-4.273, 7.148, 11.087], [-1.895, 8.943, 11.49], [-3.36, 0.094, 11.366], [-3.81, 4.691, 11.574], [-0.535, 1.61, 11.992], [-6.143, -0.877, 11.919], [-6.971, 2.128, 12.275], [-5.817, -4.608, 12.28], [-4.204, -2.48, 13.278], [-5.68, 4.344, 13.405], [-7.692, -3.076, 13.584], [-4.919, 0.942, 13.492], [-8.272, 0.235, 13.693], [-8.889, 3.771, 13.737], [-2.606, 3.273, 13.691], [-3.183, 6.57, 13.667], [-1.856, -0.259, 13.736], [-2.019, 8.699, 13.931], [-0.716, 1.778, 14.111], [-1.363, 5.215, 14.214], [-5.254, 6.332, 14.782], [-5.443, -4.405, 14.903], [-3.89, -0.686, 14.835], [-6.031, -1.183, 14.92], [-4.598, 2.793, 14.861], [-6.768, 2.371, 14.97], [-7.628, -4.929, 15.125], [-9.006, 1.935, 15.095], [-8.263, -1.512, 15.196], [-4.219, 6.494, 15.755], [-3.558, 3.042, 15.819], [-2.855, -0.47, 15.801], [-2.899, 8.514, 16.238], [-1.598, 1.608, 16.266], [-2.245, 5.071, 16.298], [-5.456, 4.482, 16.454], [-4.094, -2.51, 16.441], [-7.343, -3.114, 16.655], [-7.983, 0.347, 16.658], [-8.678, 3.835, 16.66], [-4.742, 0.98, 16.509], [-6.7, 2.414, 17.118], [-5.361, -4.526, 17.083], [-6.008, -1.085, 17.097], [-1.346, 3.433, 17.809], [-1.993, 6.933, 17.806], [-0.657, -0.046, 17.794], [-3.518, 3.078, 17.966], [-4.163, 6.561, 17.947], [-2.794, -0.568, 17.952], [-6.327, 6.089, 18.057], [-4.969, -0.872, 18.059], [-5.661, 2.622, 18.078], [-8.969, 0.155, 18.763], [-9.654, 3.67, 18.759], [-8.322, -3.319, 18.769], [-6.362, -4.726, 19.211], [-7.023, -1.279, 19.222], [-7.693, 2.227, 19.245], [-2.807, 8.57, 19.46], [-1.586, 1.585, 19.385], [-2.198, 5.072, 19.426], [-4.043, -2.499, 19.639], [-4.731, 0.977, 19.642], [-5.405, 4.476, 19.64], [-3.462, 3.035, 20.109], [-4.099, 6.524, 20.095], [-2.774, -0.46, 20.102], [-6.102, -2.889, 20.788], [-6.769, 0.586, 20.805], [-7.447, 4.073, 20.803], [-8.259, -3.368, 20.902], [-8.907, 0.116, 20.899], [-9.623, 3.777, 20.903], [-3.052, 6.703, 21.048], [-1.74, -0.224, 21.06], [-2.421, 3.222, 21.064], [-5.732, 0.787, 21.779], [-6.403, 4.274, 21.765], [-5.067, -2.687, 21.752], [-5.088, 6.322, 22.234], [-3.775, -0.641, 22.219], [-4.465, 2.839, 22.244]]}}, {"contact_face": "(001)", "contact_strains_percent": [5.0, 4.2], "area_angstrom2": 97.6, "formula": "C48Ge96Ru12Sc48", "electron_barrier_eV": 0.71, "hole_barrier_eV": -0.06, "interface_energy_J_per_m2": -0.16, "k_mesh": [4, 2, 1], "largest_force_eV_per_angstrom": 0.12, "relaxation_settled": true, "thickest_mixed_layer_angstrom": 0.0, "contact_atoms": 108, "contact_atoms_over_3.6_angstrom_from_the_semiconductors": 84, "structure_from_the_learned_potential": {"lattice_angstrom": [[0.0, 6.951, 0.0], [-14.047, -3.476, 0.0], [6.998, -1.369, 37.269]], "species": ["C", "C", "C", "C", "C", "C", "C", "C", "C", "C", "C", "C", "Sc", "Sc", "Sc", "Sc", "Sc", "Sc", "Sc", "Sc", "Sc", "Sc", "Sc", "Sc", "Ge", "Ge", "Ge", "Ge", "Ge", "Ge", "Ge", "Ge", "Ge", "Ge", "Ge", "Ge", "Ge", "Ge", "Ge", "Ge", "Ge", "Ge", "Ge", "Ge", "Ge", "Ge", "Ge", "Ge", "Ge", "Ge", "Ge", "Ge", "Ge", "Ge", "Ge", "Ge", "Ge", "Ge", "Ge", "Ge", "Ge", "Ge", "Ge", "Ge", "Ge", "Ge", "Ge", "Ge", "Ge", "Ge", "Ge", "Ge", "Ge", "Ge", "Ge", "Ge", "Ge", "Ge", "Ge", "Ge", "Ge", "Ge", "Ge", "Ge", "Ge", "Ge", "Ge", "Ge", "Ge", "Ge", "Ge", "Ge", "Ge", "Ge", "Ge", "Ge", "Ge", "Ge", "Ge", "Ge", "Ge", "Ge", "Ge", "Ge", "Ge", "Ge", "Ge", "Ge", "Ge", "Ge", "Ge", "Ge", "Ge", "Ge", "Ge", "Ge", "Ge", "Ge", "Ge", "Ge", "Sc", "Sc", "Sc", "Sc", "Sc", "Sc", "Sc", "Sc", "Sc", "Sc", "Sc", "Sc", "C", "C", "C", "C", "C", "C", "C", "C", "C", "C", "C", "C", "Ru", "Ru", "Ru", "Ru", "Ru", "Ru", "Sc", "Sc", "Sc", "Sc", "Sc", "Sc", "C", "C", "C", "C", "C", "C", "C", "C", "C", "C", "C", "C", "Sc", "Sc", "Sc", "Sc", "Sc", "Sc", "Sc", "Sc", "Sc", "Sc", "Sc", "Sc", "C", "C", "C", "C", "C", "C", "C", "C", "C", "C", "C", "C", "Ru", "Ru", "Ru", "Ru", "Ru", "Ru", "Sc", "Sc", "Sc", "Sc", "Sc", "Sc"], "cartesian_positions_angstrom": [[-8.616, 1.564, -14.075], [-5.406, 1.538, -14.074], [-10.085, -1.916, -14.055], [-3.939, 5.017, -14.057], [-10.055, 1.518, -14.052], [-3.968, 1.586, -14.048], [-5.379, 5.058, -14.058], [-8.646, -1.955, -14.052], [-13.308, -1.933, -13.999], [-0.718, 5.039, -14.001], [-0.697, 1.525, -13.992], [-13.328, 1.576, -13.987], [-7.016, -0.186, -13.582], [-7.002, 3.311, -13.58], [-2.324, 3.298, -13.526], [-11.678, 3.28, -13.53], [-11.699, -0.175, -13.521], [-2.344, -0.163, -13.525], [-9.231, 1.51, -11.862], [-9.394, -1.963, -11.847], [-4.783, 1.576, -11.856], [-4.64, 5.044, -11.854], [-13.977, -1.988, -11.749], [-0.058, 5.071, -11.755], [-7.128, -0.39, -10.966], [-6.901, 3.488, -10.965], [-2.313, 3.058, -10.92], [-11.701, 0.061, -10.915], [-11.407, 3.052, -10.922], [-2.624, 0.001, -10.922], [-14.052, 3.498, -8.951], [-10.194, 3.429, -8.711], [-3.848, -0.025, -8.698], [-7.931, -0.058, -8.665], [-6.106, 3.432, -8.648], [-2.016, 3.401, -8.55], [-12.02, -0.064, -8.53], [-14.045, 1.217, -7.846], [-5.939, 1.11, -7.812], [-4.037, 4.611, -7.819], [-9.994, 1.131, -7.8], [-8.11, 4.586, -7.794], [-12.142, -2.399, -7.755], [-1.894, 1.087, -7.726], [-8.027, 4.634, -5.325], [-4.013, 4.634, -5.325], [-6.02, 1.158, -5.325], [0.0, 4.634, -5.325], [-2.007, 1.158, -5.325], [-10.033, 1.158, -5.325], [-12.04, -2.317, -5.325], [-6.02, -1.158, -4.506], [-2.007, 5.793, -4.506], [-4.013, 2.317, -4.506], [-12.04, 2.317, -4.506], [0.0, 2.317, -4.506], [-8.027, 2.317, -4.506], [-10.033, -1.158, -4.506], [-6.02, -1.158, -2.048], [-2.007, 5.793, -2.048], [-4.013, 2.317, -2.048], [-12.04, 2.317, -2.048], [0.0, 2.317, -2.048], [-8.027, 2.317, -2.048], [-10.033, -1.158, -2.048], [-4.013, 0.0, -1.229], [0.0, 6.951, -1.229], [-2.007, 3.476, -1.229], [-10.033, 3.476, -1.229], [-12.04, 0.0, -1.229], [-6.02, 3.476, -1.229], [-8.027, 0.0, -1.229], [-4.013, 0.0, 1.229], [0.0, 6.951, 1.229], [-2.007, 3.476, 1.229], [-10.033, 3.476, 1.229], [-12.04, 0.0, 1.229], [-6.02, 3.476, 1.229], [-8.027, 0.0, 1.229], [-2.007, 1.158, 2.048], [-12.04, -2.317, 2.048], [0.0, 4.634, 2.048], [-8.027, 4.634, 2.048], [-10.033, 1.158, 2.048], [-4.013, 4.634, 2.048], [-6.02, 1.158, 2.048], [-2.007, 1.158, 4.506], [-12.04, -2.317, 4.506], [0.0, 4.634, 4.506], [-8.027, 4.634, 4.506], [-10.033, 1.158, 4.506], [-4.013, 4.634, 4.506], [-6.02, 1.158, 4.506], [0.0, 2.317, 5.325], [-10.033, -1.158, 5.325], [-12.04, 2.317, 5.325], [-6.02, -1.158, 5.325], [-8.027, 2.317, 5.325], [-2.007, 5.793, 5.325], [-4.013, 2.317, 5.325], [-12.155, 2.392, 7.728], [-1.904, 5.877, 7.754], [-4.052, 2.348, 7.795], [-5.936, -1.107, 7.792], [-10.011, -1.131, 7.814], [-8.109, 2.366, 7.81], [-0.004, 2.263, 7.843], [-2.029, 3.542, 8.533], [-12.032, 0.075, 8.548], [-7.942, 0.044, 8.646], [-6.116, 3.534, 8.659], [-10.199, 3.505, 8.696], [-3.853, 0.05, 8.706], [-14.044, -3.492, 8.952], [-11.422, 3.466, 10.918], [-2.639, 0.408, 10.914], [-2.34, 3.398, 10.916], [-11.723, 0.396, 10.916], [-6.917, 3.841, 10.958], [-7.142, -0.02, 10.962], [-13.99, -1.603, 11.747], [-0.07, 5.456, 11.739], [-9.41, -1.572, 11.842], [-4.82, 1.959, 11.855], [-9.267, 1.898, 11.85], [-4.656, 5.43, 11.844], [-11.7, 3.65, 13.516], [-2.347, 3.658, 13.515], [-2.366, 0.199, 13.52], [-11.721, 0.186, 13.519], [-7.042, 0.178, 13.571], [-7.028, 3.673, 13.573], [-13.352, 1.944, 13.98], [-0.719, 1.896, 13.984], [-13.332, -1.569, 13.994], [-0.739, 5.408, 13.991], [-8.669, -1.587, 14.048], [-3.994, 1.958, 14.042], [-5.401, 5.423, 14.048], [-10.079, 1.888, 14.045], [-10.106, -1.547, 14.051], [-3.962, 5.388, 14.046], [-8.642, 1.933, 14.066], [-5.431, 1.905, 14.07], [-11.716, -1.553, 15.625], [-2.349, 1.93, 15.622], [-7.032, 1.924, 15.669], [-11.713, 1.921, 15.622], [-2.347, 5.399, 15.624], [-7.03, -1.55, 15.662], [-0.008, 3.661, 15.596], [-4.688, 3.666, 15.641], [-9.377, 3.656, 15.643], [-0.009, 0.184, 15.595], [-4.686, 0.189, 15.641], [-9.377, 0.179, 15.642], [-10.102, -1.558, 17.168], [-0.737, 1.922, 17.137], [-5.413, 1.922, 17.177], [-10.105, 1.916, 17.169], [-0.731, 5.394, 17.138], [-5.418, 5.399, 17.174], [-13.338, -1.552, 17.139], [-3.965, 1.925, 17.171], [-8.656, 1.92, 17.178], [-13.333, 1.92, 17.139], [-3.968, 5.4, 17.169], [-8.652, -1.556, 17.175], [-11.713, 0.186, 17.884], [-2.354, 3.663, 17.884], [-7.035, 3.663, 17.914], [-11.713, 3.661, 17.883], [-2.355, 0.187, 17.882], [-7.033, 0.186, 17.915], [-0.013, 1.927, 19.346], [-4.691, 1.926, 19.38], [-9.379, 1.928, 19.378], [-0.011, 5.401, 19.347], [-4.691, 5.401, 19.377], [-9.378, -1.548, 19.377], [-1.632, 3.659, 20.089], [-6.319, 3.664, 20.124], [-10.991, 3.666, 20.094], [-1.637, 0.184, 20.086], [-6.313, 0.184, 20.126], [-10.995, 0.189, 20.095], [-12.443, 0.185, 20.088], [-3.08, 3.656, 20.094], [-7.762, 3.66, 20.125], [-12.438, 3.66, 20.086], [-3.084, 0.178, 20.093], [-7.756, 0.181, 20.125], [-0.01, 3.664, 21.599], [-4.695, 3.667, 21.637], [-9.374, 3.669, 21.64], [-0.01, 0.19, 21.593], [-4.691, 0.182, 21.639], [-9.373, 0.191, 21.637], [-2.356, 5.392, 21.63], [-7.035, -1.553, 21.674], [-11.713, -1.548, 21.629], [-2.358, 1.919, 21.629], [-7.034, 1.922, 21.675], [-11.712, 1.927, 21.628]]}, "structure_relaxed_in_r2scan": {"lattice_angstrom": [[0.0, 6.951, 0.0], [-14.047, -3.476, 0.0], [7.016, -1.394, 37.279]], "species": ["C", "C", "C", "C", "C", "C", "C", "C", "C", "C", "C", "C", "Sc", "Sc", "Sc", "Sc", "Sc", "Sc", "Sc", "Sc", "Sc", "Sc", "Sc", "Sc", "Ge", "Ge", "Ge", "Ge", "Ge", "Ge", "Ge", "Ge", "Ge", "Ge", "Ge", "Ge", "Ge", "Ge", "Ge", "Ge", "Ge", "Ge", "Ge", "Ge", "Ge", "Ge", "Ge", "Ge", "Ge", "Ge", "Ge", "Ge", "Ge", "Ge", "Ge", "Ge", "Ge", "Ge", "Ge", "Ge", "Ge", "Ge", "Ge", "Ge", "Ge", "Ge", "Ge", "Ge", "Ge", "Ge", "Ge", "Ge", "Ge", "Ge", "Ge", "Ge", "Ge", "Ge", "Ge", "Ge", "Ge", "Ge", "Ge", "Ge", "Ge", "Ge", "Ge", "Ge", "Ge", "Ge", "Ge", "Ge", "Ge", "Ge", "Ge", "Ge", "Ge", "Ge", "Ge", "Ge", "Ge", "Ge", "Ge", "Ge", "Ge", "Ge", "Ge", "Ge", "Ge", "Ge", "Ge", "Ge", "Ge", "Ge", "Ge", "Ge", "Ge", "Ge", "Ge", "Ge", "Sc", "Sc", "Sc", "Sc", "Sc", "Sc", "Sc", "Sc", "Sc", "Sc", "Sc", "Sc", "C", "C", "C", "C", "C", "C", "C", "C", "C", "C", "C", "C", "Ru", "Ru", "Ru", "Ru", "Ru", "Ru", "Sc", "Sc", "Sc", "Sc", "Sc", "Sc", "C", "C", "C", "C", "C", "C", "C", "C", "C", "C", "C", "C", "Sc", "Sc", "Sc", "Sc", "Sc", "Sc", "Sc", "Sc", "Sc", "Sc", "Sc", "Sc", "C", "C", "C", "C", "C", "C", "C", "C", "C", "C", "C", "C", "Ru", "Ru", "Ru", "Ru", "Ru", "Ru", "Sc", "Sc", "Sc", "Sc", "Sc", "Sc"], "cartesian_positions_angstrom": [[-8.612, 1.565, -14.114], [-5.426, 1.579, -14.117], [-10.111, -1.898, -14.09], [-3.937, 5.033, -14.096], [-10.051, 1.528, -14.078], [-3.986, 1.614, -14.084], [-5.375, 5.097, -14.081], [-8.67, -1.949, -14.072], [-13.313, -1.913, -14.049], [-0.734, 5.057, -14.058], [-0.698, 1.561, -14.034], [-13.347, 1.583, -14.039], [-7.012, -0.184, -13.623], [-7.018, 3.326, -13.612], [-2.336, 3.311, -13.543], [-11.707, 3.291, -13.588], [-11.71, -0.156, -13.547], [-2.341, -0.146, -13.597], [-9.204, 1.512, -11.935], [-9.46, -1.97, -11.913], [-4.789, 1.621, -11.94], [-4.588, 5.109, -11.917], [-14.0, -1.992, -11.819], [-0.092, 5.113, -11.832], [-7.168, -0.507, -10.964], [-6.879, 3.685, -10.964], [-2.343, 3.027, -10.916], [-11.688, 0.229, -10.915], [-11.384, 2.979, -10.946], [-2.637, 0.123, -10.96], [-14.051, 3.513, -8.934], [-10.2, 3.432, -8.681], [-3.847, -0.012, -8.685], [-7.922, -0.063, -8.634], [-6.12, 3.451, -8.622], [-2.026, 3.404, -8.529], [-12.018, -0.033, -8.521], [-14.051, 1.227, -7.84], [-5.935, 1.118, -7.82], [-4.041, 4.612, -7.816], [-9.988, 1.127, -7.795], [-8.119, 4.583, -7.782], [-12.145, -2.376, -7.758], [-1.893, 1.091, -7.721], [-8.027, 4.634, -5.325], [-4.013, 4.634, -5.325], [-6.02, 1.158, -5.325], [0.0, 4.634, -5.325], [-2.007, 1.158, -5.325], [-10.033, 1.158, -5.325], [-12.04, -2.317, -5.325], [-6.02, -1.158, -4.506], [-2.007, 5.793, -4.506], [-4.013, 2.317, -4.506], [-12.04, 2.317, -4.506], [0.0, 2.317, -4.506], [-8.027, 2.317, -4.506], [-10.033, -1.158, -4.506], [-6.02, -1.158, -2.048], [-2.007, 5.793, -2.048], [-4.013, 2.317, -2.048], [-12.04, 2.317, -2.048], [0.0, 2.317, -2.048], [-8.027, 2.317, -2.048], [-10.033, -1.158, -2.048], [-4.013, 0.0, -1.229], [0.0, 6.951, -1.229], [-2.007, 3.476, -1.229], [-10.033, 3.476, -1.229], [-12.04, 0.0, -1.229], [-6.02, 3.476, -1.229], [-8.027, 0.0, -1.229], [-4.013, 0.0, 1.229], [0.0, 6.951, 1.229], [-2.007, 3.476, 1.229], [-10.033, 3.476, 1.229], [-12.04, 0.0, 1.229], [-6.02, 3.476, 1.229], [-8.027, 0.0, 1.229], [-2.007, 1.158, 2.048], [-12.04, -2.317, 2.048], [0.0, 4.634, 2.048], [-8.027, 4.634, 2.048], [-10.033, 1.158, 2.048], [-4.013, 4.634, 2.048], [-6.02, 1.158, 2.048], [-2.007, 1.158, 4.506], [-12.04, -2.317, 4.506], [0.0, 4.634, 4.506], [-8.027, 4.634, 4.506], [-10.033, 1.158, 4.506], [-4.013, 4.634, 4.506], [-6.02, 1.158, 4.506], [0.0, 2.317, 5.325], [-10.033, -1.158, 5.325], [-12.04, 2.317, 5.325], [-6.02, -1.158, 5.325], [-8.027, 2.317, 5.325], [-2.007, 5.793, 5.325], [-4.013, 2.317, 5.325], [-12.156, 2.387, 7.72], [-1.903, 5.855, 7.757], [-4.059, 2.35, 7.794], [-5.929, -1.103, 7.782], [-10.006, -1.132, 7.816], [-8.113, 2.362, 7.818], [0.004, 2.252, 7.839], [-2.029, 3.512, 8.516], [-12.022, 0.075, 8.528], [-7.927, 0.03, 8.623], [-6.125, 3.542, 8.63], [-10.201, 3.492, 8.68], [-3.848, 0.047, 8.683], [-14.045, -3.51, 8.933], [-11.406, 3.352, 10.954], [-2.66, 0.504, 10.947], [-2.361, 3.258, 10.908], [-11.705, 0.459, 10.915], [-6.878, 3.989, 10.957], [-7.166, -0.2, 10.965], [-13.959, -1.628, 11.828], [-0.053, 5.476, 11.814], [-9.46, -1.624, 11.912], [-4.845, 1.966, 11.932], [-9.255, 1.857, 11.936], [-4.588, 5.454, 11.909], [-11.709, 3.632, 13.587], [-2.338, 3.64, 13.537], [-2.346, 0.193, 13.592], [-11.711, 0.175, 13.545], [-7.031, 0.158, 13.617], [-7.037, 3.669, 13.61], [-13.351, 1.923, 14.03], [-0.702, 1.902, 14.032], [-13.316, -1.572, 14.052], [-0.736, 5.398, 14.044], [-8.674, -1.611, 14.075], [-3.999, 1.956, 14.074], [-5.38, 5.434, 14.069], [-10.062, 1.869, 14.079], [-10.113, -1.551, 14.09], [-3.94, 5.381, 14.085], [-8.623, 1.904, 14.113], [-5.439, 1.92, 14.112], [-11.715, -1.474, 15.639], [-2.346, 2.013, 15.63], [-7.029, 1.93, 15.673], [-11.712, 1.82, 15.633], [-2.341, 5.298, 15.635], [-7.028, -1.578, 15.65], [-0.004, 3.652, 15.63], [-4.702, 3.662, 15.653], [-9.403, 3.644, 15.653], [-0.006, 0.177, 15.636], [-4.661, 0.184, 15.651], [-9.349, 0.165, 15.657], [-10.102, -1.56, 17.17], [-0.738, 1.918, 17.156], [-5.405, 1.921, 17.191], [-10.104, 1.912, 17.184], [-0.731, 5.388, 17.162], [-5.417, 5.398, 17.171], [-13.327, -1.559, 17.162], [-3.951, 1.917, 17.178], [-8.653, 1.911, 17.195], [-13.322, 1.911, 17.158], [-3.955, 5.388, 17.171], [-8.638, -1.57, 17.17], [-11.708, 0.176, 17.913], [-2.349, 3.656, 17.914], [-7.039, 3.645, 17.914], [-11.713, 3.649, 17.879], [-2.347, 0.178, 17.878], [-7.017, 0.184, 17.908], [-0.018, 1.908, 19.362], [-4.69, 1.913, 19.394], [-9.369, 1.917, 19.4], [0.005, 5.398, 19.367], [-4.683, 5.388, 19.368], [-9.37, -1.558, 19.359], [-1.618, 3.644, 20.106], [-6.302, 3.654, 20.116], [-10.975, 3.657, 20.094], [-1.63, 0.174, 20.082], [-6.296, 0.175, 20.118], [-10.979, 0.174, 20.103], [-12.442, 0.187, 20.104], [-3.08, 3.652, 20.106], [-7.76, 3.658, 20.119], [-12.428, 3.657, 20.082], [-3.082, 0.173, 20.095], [-7.752, 0.173, 20.111], [-0.006, 3.64, 21.624], [-4.693, 3.721, 21.641], [-9.369, 3.772, 21.642], [-0.004, 0.191, 21.602], [-4.69, 0.102, 21.645], [-9.366, 0.065, 21.634], [-2.33, 5.38, 21.621], [-7.021, -1.562, 21.644], [-11.729, -1.55, 21.618], [-2.375, 1.906, 21.625], [-7.039, 1.915, 21.64], [-11.678, 1.922, 21.621]]}}, {"contact_face": "(001)", "contact_strains_percent": [0.4, -6.6], "area_angstrom2": 111.6, "formula": "C64Ge112Ru16Sc66", "electron_barrier_eV": 0.55, "hole_barrier_eV": 0.1, "interface_energy_J_per_m2": 0.09, "rough_electron_barriers_at_the_semiconductors_upper_and_lower_faces_from_the_field_in_its_middle_eV": [0.43, 0.67], "depth_of_the_deepest_atom_whose_bonding_differs_from_the_bulks_angstrom": 4.2, "k_mesh": [4, 4, 1], "largest_force_eV_per_angstrom": 0.077, "relaxation_settled": true, "thickest_mixed_layer_angstrom": 2.4, "contact_atoms": 146, "contact_atoms_over_3.6_angstrom_from_the_semiconductors": 112, "structure_from_the_learned_potential": {"lattice_angstrom": [[-2.007, 10.427, 0.0], [-10.033, -3.476, 0.0], [-2.974, -1.962, 38.341]], "species": ["C", "C", "C", "C", "C", "C", "C", "C", "C", "C", "C", "C", "C", "C", "C", "C", "Sc", "Sc", "Sc", "Sc", "Sc", "Sc", "Sc", "Sc", "Sc", "Sc", "Sc", "Sc", "Sc", "Sc", "Sc", "Sc", "Ge", "Ge", "Ge", "Ge", "Ge", "Ge", "Ge", "Ge", "Ge", "Ge", "Ge", "Ge", "Ge", "Ge", "Ge", "Ge", "Ge", "Ge", "Ge", "Ge", "Ge", "Ge", "Ge", "Ge", "Ge", "Ge", "Ge", "Ge", "Ge", "Ge", "Ge", "Ge", "Ge", "Ge", "Ge", "Ge", "Ge", "Ge", "Ge", "Ge", "Ge", "Ge", "Ge", "Ge", "Ge", "Ge", "Ge", "Ge", "Ge", "Ge", "Ge", "Ge", "Ge", "Ge", "Ge", "Ge", "Ge", "Ge", "Ge", "Ge", "Ge", "Ge", "Ge", "Ge", "Ge", "Ge", "Ge", "Ge", "Ge", "Ge", "Ge", "Ge", "Ge", "Ge", "Ge", "Ge", "Ge", "Ge", "Ge", "Ge", "Ge", "Ge", "Ge", "Ge", "Ge", "Ge", "Ge", "Ge", "Ge", "Ge", "Ge", "Ge", "Ge", "Ge", "Ge", "Ge", "Ge", "Ge", "Ge", "Ge", "Sc", "Ge", "Ge", "Ge", "Ge", "Sc", "Ge", "Ge", "Ge", "Ge", "Ge", "Ge", "Ge", "Ge", "Sc", "Sc", "Sc", "Sc", "Sc", "Sc", "Sc", "Sc", "Sc", "Sc", "Sc", "Sc", "Sc", "Sc", "Sc", "Sc", "C", "C", "C", "C", "C", "C", "C", "C", "C", "C", "C", "C", "C", "C", "C", "C", "Ru", "Ru", "Ru", "Ru", "Ru", "Ru", "Ru", "Ru", "Sc", "Sc", "Sc", "Sc", "Sc", "Sc", "Sc", "Sc", "C", "C", "C", "C", "C", "C", "C", "C", "C", "C", "C", "C", "C", "C", "C", "C", "Sc", "Sc", "Sc", "Sc", "Sc", "Sc", "Sc", "Sc", "Sc", "Sc", "Sc", "Sc", "Sc", "Sc", "Sc", "Sc", "C", "C", "C", "C", "C", "C", "C", "C", "C", "C", "C", "C", "C", "C", "C", "C", "Ru", "Ru", "Ru", "Ru", "Ru", "Ru", "Ru", "Ru", "Sc", "Sc", "Sc", "Sc", "Sc", "Sc", "Sc", "Sc"], "cartesian_positions_angstrom": [[-7.088, -0.987, -14.25], [-9.984, -0.131, -14.256], [-1.281, 3.786, -14.245], [-2.073, 0.76, -14.238], [-4.957, 1.601, -14.225], [-5.753, -1.422, -14.228], [-0.752, 0.302, -14.232], [-3.476, 7.684, -14.197], [-5.576, 5.111, -14.206], [-8.489, 5.918, -14.215], [-6.291, 2.03, -14.214], [-10.58, 3.385, -14.184], [-9.807, 6.385, -14.206], [-4.799, 8.124, -14.174], [-4.261, 4.638, -14.19], [-9.274, 2.908, -14.165], [-8.149, 0.973, -13.6], [-2.394, 5.735, -13.618], [-6.672, 7.052, -13.59], [-3.897, -0.365, -13.587], [-8.932, -2.108, -13.633], [-3.117, 2.725, -13.586], [-7.395, 3.971, -13.574], [-11.68, 5.325, -13.573], [-6.54, -1.191, -11.943], [-10.563, 0.085, -11.946], [-5.506, 1.79, -11.903], [-1.491, 0.57, -11.904], [-9.096, 6.154, -11.877], [-4.992, 4.915, -11.852], [-4.049, 7.842, -11.762], [-10.036, 3.188, -11.712], [-8.082, 1.048, -10.936], [-2.432, 5.588, -10.979], [-6.735, 7.254, -10.926], [-3.977, -0.551, -10.925], [-3.037, 2.975, -10.918], [-11.67, 5.616, -10.919], [-7.342, 3.645, -10.916], [-8.994, -2.208, -10.968], [-3.925, 6.992, -8.867], [-10.073, 3.476, -8.848], [-6.094, 3.549, -8.688], [-7.883, 6.925, -8.675], [-11.971, 6.889, -8.697], [-8.039, 0.105, -8.646], [-2.095, 3.414, -8.639], [-4.011, -0.061, -8.538], [-7.942, -2.296, -7.884], [-4.04, 4.72, -7.821], [-10.082, 1.218, -7.806], [-8.12, 4.606, -7.779], [-6.013, 1.214, -7.792], [-1.977, 1.108, -7.795], [-1.959, 8.033, -7.762], [-5.913, 8.05, -7.727], [-8.027, -2.317, -5.325], [-10.033, 1.158, -5.325], [-6.02, 8.11, -5.325], [-6.02, 1.158, -5.325], [-8.027, 4.634, -5.325], [-2.007, 8.11, -5.325], [-2.007, 1.158, -5.325], [-4.013, 4.634, -5.325], [-6.02, -1.158, -4.506], [-8.027, 2.317, -4.506], [-4.013, 9.268, -4.506], [-4.013, 2.317, -4.506], [-6.02, 5.793, -4.506], [-10.033, 5.793, -4.506], [-10.033, -1.158, -4.506], [-2.007, 5.793, -4.506], [-6.02, -1.158, -2.048], [-8.027, 2.317, -2.048], [-4.013, 9.268, -2.048], [-4.013, 2.317, -2.048], [-6.02, 5.793, -2.048], [-10.033, 5.793, -2.048], [-10.033, -1.158, -2.048], [-2.007, 5.793, -2.048], [-4.013, 0.0, -1.229], [-6.02, 3.476, -1.229], [-2.007, 10.427, -1.229], [-2.007, 3.476, -1.229], [-4.013, 6.951, -1.229], [-8.027, 6.951, -1.229], [-8.027, 0.0, -1.229], [-10.033, 3.476, -1.229], [-4.013, 0.0, 1.229], [-6.02, 3.476, 1.229], [-2.007, 10.427, 1.229], [-2.007, 3.476, 1.229], [-4.013, 6.951, 1.229], [-8.027, 6.951, 1.229], [-8.027, 0.0, 1.229], [-10.033, 3.476, 1.229], [-2.007, 1.158, 2.048], [-4.013, 4.634, 2.048], [-8.027, -2.317, 2.048], [-10.033, 1.158, 2.048], [-2.007, 8.11, 2.048], [-6.02, 8.11, 2.048], [-6.02, 1.158, 2.048], [-8.027, 4.634, 2.048], [-2.007, 1.158, 4.506], [-4.013, 4.634, 4.506], [-8.027, -2.317, 4.506], [-10.033, 1.158, 4.506], [-2.007, 8.11, 4.506], [-6.02, 8.11, 4.506], [-6.02, 1.158, 4.506], [-8.027, 4.634, 4.506], [-10.033, -1.158, 5.325], [-2.007, 5.793, 5.325], [-6.02, -1.158, 5.325], [-8.027, 2.317, 5.325], [-10.033, 5.793, 5.325], [-4.013, 9.268, 5.325], [-4.013, 2.317, 5.325], [-6.02, 5.793, 5.325], [-4.006, 2.51, 7.742], [-5.863, 5.819, 7.748], [-6.163, -1.23, 7.78], [-10.214, -1.103, 7.779], [-10.042, 5.586, 7.791], [-1.849, 5.943, 7.796], [-7.982, 2.414, 7.803], [-3.719, 9.323, 7.841], [-8.222, -0.013, 8.513], [-9.788, -3.365, 8.645], [-2.107, 3.719, 8.717], [-8.108, 6.678, 8.674], [-5.999, 8.23, 9.014], [-5.979, 3.639, 8.862], [-3.315, 0.486, 8.969], [-9.937, 3.409, 8.99], [-3.57, 7.062, 9.156], [-5.882, 0.99, 9.502], [-8.472, -0.005, 11.023], [-7.109, 6.218, 11.031], [-2.882, 4.336, 11.043], [-11.46, 7.038, 11.073], [-2.115, 7.954, 11.167], [-3.624, 1.634, 11.209], [-7.809, 2.458, 11.281], [-4.475, -1.287, 11.373], [-9.499, 4.976, 11.934], [-5.501, 3.762, 11.902], [-4.538, 6.834, 11.982], [-10.464, 2.087, 12.011], [-6.933, -2.279, 12.09], [-1.025, 2.428, 12.085], [-1.954, -0.541, 12.226], [-6.042, 0.715, 12.5], [-7.13, 5.976, 13.744], [-2.866, 4.61, 13.737], [-8.635, -0.086, 13.765], [-9.373, -3.199, 13.76], [-2.104, 7.687, 13.814], [-3.579, 1.594, 13.895], [-7.884, 2.91, 13.885], [-4.36, -1.459, 13.974], [-4.738, 3.531, 14.366], [-10.271, 5.307, 14.381], [-6.027, 4.041, 14.388], [-5.249, 7.014, 14.406], [-8.957, 4.855, 14.402], [-1.731, 2.694, 14.408], [-9.756, 1.815, 14.406], [-8.25, 7.886, 14.432], [-3.934, 6.558, 14.409], [-7.551, -2.056, 14.423], [-10.44, -1.234, 14.416], [-11.077, 2.255, 14.419], [-3.173, 9.648, 14.488], [-2.504, -0.349, 14.512], [-6.803, 0.919, 14.609], [-5.428, 0.528, 14.632], [-2.48, 6.144, 16.112], [-6.751, 7.421, 16.156], [-7.492, 4.463, 16.129], [-11.756, 5.735, 16.126], [-3.974, 0.1, 16.21], [-8.999, -1.649, 16.112], [-3.223, 3.135, 16.131], [-8.254, 1.372, 16.165], [-4.226, 8.32, 16.135], [-6.503, -0.807, 16.171], [-9.265, 6.592, 16.109], [-1.458, 0.957, 16.133], [-5.74, 2.281, 16.155], [-10.752, 0.52, 16.104], [-4.98, 5.29, 16.101], [-10.008, 3.559, 16.104], [-11.058, 2.25, 17.753], [-5.29, 7.013, 17.763], [-6.037, 4.0, 17.766], [-10.307, 5.282, 17.751], [-2.52, -0.366, 17.777], [-7.552, -2.114, 17.767], [-1.773, 2.694, 17.758], [-6.794, 0.951, 17.79], [-3.938, 6.596, 17.757], [-8.206, 7.887, 17.775], [-8.957, 4.864, 17.756], [-3.178, 9.638, 17.768], [-5.444, 0.528, 17.796], [-10.456, -1.206, 17.755], [-4.684, 3.579, 17.766], [-9.71, 1.831, 17.758], [-2.104, 7.678, 18.536], [-4.363, -1.448, 18.558], [-7.125, 5.94, 18.555], [-9.38, -3.18, 18.539], [-3.604, 1.61, 18.557], [-8.626, -0.139, 18.548], [-2.852, 4.646, 18.543], [-7.873, 2.91, 18.547], [-4.612, 6.811, 20.017], [-6.874, -2.308, 20.025], [-9.633, 5.078, 20.018], [-1.851, -0.574, 20.022], [-6.117, 0.738, 20.034], [-1.096, 2.475, 20.016], [-5.363, 3.779, 20.025], [-10.38, 2.041, 20.017], [-2.779, 7.888, 20.802], [-5.037, -1.237, 20.81], [-7.8, 6.15, 20.812], [-10.051, -2.965, 20.8], [-4.281, 1.824, 20.806], [-9.3, 0.082, 20.804], [-3.527, 4.858, 20.806], [-8.548, 3.12, 20.81], [-5.691, 8.769, 20.808], [-7.951, -0.343, 20.81], [-10.709, 7.034, 20.802], [-2.929, 1.403, 20.807], [-7.197, 2.704, 20.811], [-2.176, 4.439, 20.807], [-6.446, 5.737, 20.813], [-11.461, 3.995, 20.806], [-4.24, 8.32, 22.423], [-6.489, -0.78, 22.435], [-9.256, 6.595, 22.433], [-1.471, 0.964, 22.416], [-5.736, 2.259, 22.427], [-10.749, 0.522, 22.432], [-4.985, 5.312, 22.436], [-10.003, 3.557, 22.437], [-3.982, 0.084, 22.44], [-8.243, 1.391, 22.46], [-8.994, -1.654, 22.45], [-3.225, 3.138, 22.454], [-7.498, 4.429, 22.466], [-2.474, 6.161, 22.463], [-6.754, 7.462, 22.458], [-11.763, 5.725, 22.449]]}, "structure_relaxed_in_r2scan": {"lattice_angstrom": [[-2.007, 10.427, 0.0], [-10.033, -3.476, 0.0], [-2.815, -2.387, 38.226]], "species": ["C", "C", "C", "C", "C", "C", "C", "C", "C", "C", "C", "C", "C", "C", "C", "C", "Sc", "Sc", "Sc", "Sc", "Sc", "Sc", "Sc", "Sc", "Sc", "Sc", "Sc", "Sc", "Sc", "Sc", "Sc", "Sc", "Ge", "Ge", "Ge", "Ge", "Ge", "Ge", "Ge", "Ge", "Ge", "Ge", "Ge", "Ge", "Ge", "Ge", "Ge", "Ge", "Ge", "Ge", "Ge", "Ge", "Ge", "Ge", "Ge", "Ge", "Ge", "Ge", "Ge", "Ge", "Ge", "Ge", "Ge", "Ge", "Ge", "Ge", "Ge", "Ge", "Ge", "Ge", "Ge", "Ge", "Ge", "Ge", "Ge", "Ge", "Ge", "Ge", "Ge", "Ge", "Ge", "Ge", "Ge", "Ge", "Ge", "Ge", "Ge", "Ge", "Ge", "Ge", "Ge", "Ge", "Ge", "Ge", "Ge", "Ge", "Ge", "Ge", "Ge", "Ge", "Ge", "Ge", "Ge", "Ge", "Ge", "Ge", "Ge", "Ge", "Ge", "Ge", "Ge", "Ge", "Ge", "Ge", "Ge", "Ge", "Ge", "Ge", "Ge", "Ge", "Ge", "Ge", "Ge", "Ge", "Ge", "Ge", "Ge", "Ge", "Ge", "Ge", "Ge", "Ge", "Sc", "Ge", "Ge", "Ge", "Ge", "Sc", "Ge", "Ge", "Ge", "Ge", "Ge", "Ge", "Ge", "Ge", "Sc", "Sc", "Sc", "Sc", "Sc", "Sc", "Sc", "Sc", "Sc", "Sc", "Sc", "Sc", "Sc", "Sc", "Sc", "Sc", "C", "C", "C", "C", "C", "C", "C", "C", "C", "C", "C", "C", "C", "C", "C", "C", "Ru", "Ru", "Ru", "Ru", "Ru", "Ru", "Ru", "Ru", "Sc", "Sc", "Sc", "Sc", "Sc", "Sc", "Sc", "Sc", "C", "C", "C", "C", "C", "C", "C", "C", "C", "C", "C", "C", "C", "C", "C", "C", "Sc", "Sc", "Sc", "Sc", "Sc", "Sc", "Sc", "Sc", "Sc", "Sc", "Sc", "Sc", "Sc", "Sc", "Sc", "Sc", "C", "C", "C", "C", "C", "C", "C", "C", "C", "C", "C", "C", "C", "C", "C", "C", "Ru", "Ru", "Ru", "Ru", "Ru", "Ru", "Ru", "Ru", "Sc", "Sc", "Sc", "Sc", "Sc", "Sc", "Sc", "Sc"], "cartesian_positions_angstrom": [[-7.209, -0.62, -14.251], [-10.128, 0.247, -14.243], [-1.422, 4.155, -14.216], [-2.199, 1.11, -14.234], [-5.102, 1.954, -14.219], [-5.885, -1.064, -14.226], [-0.879, 0.662, -14.226], [-3.611, 8.055, -14.203], [-5.704, 5.465, -14.203], [-8.633, 6.286, -14.215], [-6.429, 2.383, -14.203], [-10.718, 3.724, -14.158], [-9.953, 6.735, -14.213], [-4.94, 8.479, -14.188], [-4.386, 5.003, -14.188], [-9.403, 3.276, -14.147], [-8.284, 1.318, -13.59], [-2.535, 6.097, -13.561], [-6.813, 7.403, -13.605], [-4.03, 0.003, -13.6], [-9.057, -1.732, -13.661], [-3.257, 3.072, -13.591], [-7.528, 4.337, -13.561], [-11.812, 5.687, -13.567], [-6.652, -0.852, -11.968], [-10.708, 0.445, -11.95], [-5.642, 2.122, -11.922], [-1.584, 0.936, -11.939], [-9.27, 6.524, -11.927], [-5.104, 5.243, -11.914], [-4.241, 8.259, -11.902], [-10.111, 3.513, -11.791], [-8.188, 1.333, -10.942], [-2.65, 6.201, -10.903], [-6.881, 7.466, -10.952], [-4.085, -0.191, -10.953], [-3.16, 3.267, -10.943], [-11.834, 5.932, -10.921], [-7.427, 3.958, -10.927], [-9.104, -1.749, -11.031], [-3.833, 6.904, -8.655], [-10.064, 3.51, -8.867], [-6.14, 3.558, -8.691], [-7.927, 6.989, -8.68], [-11.993, 6.842, -8.608], [-8.124, 0.12, -8.716], [-2.124, 3.42, -8.653], [-4.04, 0.005, -8.53], [-7.991, -2.258, -7.884], [-4.074, 4.629, -7.776], [-10.131, 1.247, -7.83], [-8.134, 4.65, -7.778], [-6.084, 1.205, -7.802], [-1.981, 1.115, -7.809], [-1.899, 8.044, -7.701], [-5.929, 8.088, -7.787], [-8.027, -2.317, -5.325], [-10.033, 1.158, -5.325], [-6.02, 8.11, -5.325], [-6.02, 1.158, -5.325], [-8.027, 4.634, -5.325], [-2.007, 8.11, -5.325], [-2.007, 1.158, -5.325], [-4.013, 4.634, -5.325], [-6.02, -1.158, -4.506], [-8.027, 2.317, -4.506], [-4.013, 9.268, -4.506], [-4.013, 2.317, -4.506], [-6.02, 5.793, -4.506], [-10.033, 5.793, -4.506], [-10.033, -1.158, -4.506], [-2.007, 5.793, -4.506], [-6.02, -1.158, -2.048], [-8.027, 2.317, -2.048], [-4.013, 9.268, -2.048], [-4.013, 2.317, -2.048], [-6.02, 5.793, -2.048], [-10.033, 5.793, -2.048], [-10.033, -1.158, -2.048], [-2.007, 5.793, -2.048], [-4.013, 0.0, -1.229], [-6.02, 3.476, -1.229], [-2.007, 10.427, -1.229], [-2.007, 3.476, -1.229], [-4.013, 6.951, -1.229], [-8.027, 6.951, -1.229], [-8.027, 0.0, -1.229], [-10.033, 3.476, -1.229], [-4.013, 0.0, 1.229], [-6.02, 3.476, 1.229], [-2.007, 10.427, 1.229], [-2.007, 3.476, 1.229], [-4.013, 6.951, 1.229], [-8.027, 6.951, 1.229], [-8.027, 0.0, 1.229], [-10.033, 3.476, 1.229], [-2.007, 1.158, 2.048], [-4.013, 4.634, 2.048], [-8.027, -2.317, 2.048], [-10.033, 1.158, 2.048], [-2.007, 8.11, 2.048], [-6.02, 8.11, 2.048], [-6.02, 1.158, 2.048], [-8.027, 4.634, 2.048], [-2.007, 1.158, 4.506], [-4.013, 4.634, 4.506], [-8.027, -2.317, 4.506], [-10.033, 1.158, 4.506], [-2.007, 8.11, 4.506], [-6.02, 8.11, 4.506], [-6.02, 1.158, 4.506], [-8.027, 4.634, 4.506], [-10.033, -1.158, 5.325], [-2.007, 5.793, 5.325], [-6.02, -1.158, 5.325], [-8.027, 2.317, 5.325], [-10.033, 5.793, 5.325], [-4.013, 9.268, 5.325], [-4.013, 2.317, 5.325], [-6.02, 5.793, 5.325], [-4.004, 2.534, 7.716], [-5.824, 5.827, 7.727], [-6.203, -1.296, 7.791], [-10.213, -1.104, 7.785], [-10.035, 5.581, 7.787], [-1.834, 5.958, 7.79], [-7.947, 2.411, 7.815], [-3.68, 9.337, 7.855], [-8.216, -0.037, 8.506], [-9.752, -3.356, 8.67], [-2.104, 3.727, 8.678], [-8.059, 6.627, 8.637], [-5.989, 8.244, 9.002], [-5.95, 3.665, 8.867], [-3.346, 0.486, 8.877], [-9.915, 3.415, 9.001], [-3.568, 7.058, 9.146], [-5.865, 0.989, 9.434], [-8.459, -0.053, 11.031], [-7.13, 6.138, 11.017], [-2.822, 4.292, 11.037], [-11.428, 6.994, 11.101], [-2.065, 7.84, 11.155], [-3.571, 1.545, 11.171], [-7.799, 2.437, 11.269], [-4.452, -1.296, 11.365], [-9.494, 4.925, 12.0], [-5.453, 3.667, 11.908], [-4.541, 6.792, 11.983], [-10.418, 1.997, 12.089], [-6.902, -2.313, 12.126], [-1.0, 2.363, 12.134], [-1.914, -0.61, 12.248], [-6.027, 0.677, 12.448], [-7.097, 5.906, 13.73], [-2.85, 4.561, 13.733], [-8.597, -0.159, 13.774], [-9.348, -3.26, 13.781], [-2.077, 7.625, 13.798], [-3.574, 1.532, 13.864], [-7.849, 2.839, 13.867], [-4.346, -1.508, 13.947], [-4.713, 3.488, 14.35], [-10.24, 5.237, 14.365], [-6.007, 3.967, 14.382], [-5.233, 6.958, 14.379], [-8.926, 4.792, 14.393], [-1.722, 2.62, 14.4], [-9.726, 1.751, 14.397], [-8.215, 7.831, 14.427], [-3.923, 6.508, 14.382], [-7.523, -2.139, 14.423], [-10.425, -1.287, 14.412], [-11.049, 2.19, 14.413], [-3.162, 9.586, 14.464], [-2.491, -0.409, 14.494], [-6.768, 0.86, 14.565], [-5.406, 0.467, 14.588], [-2.464, 6.08, 16.067], [-6.723, 7.381, 16.099], [-7.472, 4.38, 16.079], [-11.724, 5.676, 16.081], [-3.952, 0.027, 16.16], [-8.981, -1.724, 16.076], [-3.206, 3.072, 16.076], [-8.239, 1.318, 16.119], [-4.198, 8.261, 16.096], [-6.481, -0.86, 16.125], [-9.229, 6.53, 16.079], [-1.442, 0.891, 16.092], [-5.719, 2.209, 16.117], [-10.738, 0.454, 16.071], [-4.965, 5.23, 16.072], [-9.989, 3.495, 16.075], [-11.044, 2.183, 17.711], [-5.265, 6.951, 17.713], [-6.021, 3.929, 17.716], [-10.281, 5.221, 17.706], [-2.489, -0.43, 17.731], [-7.524, -2.168, 17.72], [-1.755, 2.627, 17.711], [-6.778, 0.881, 17.738], [-3.909, 6.536, 17.707], [-8.174, 7.832, 17.723], [-8.926, 4.806, 17.709], [-3.145, 9.575, 17.722], [-5.42, 0.471, 17.743], [-10.435, -1.274, 17.71], [-4.661, 3.51, 17.716], [-9.693, 1.766, 17.715], [-2.077, 7.616, 18.472], [-4.333, -1.508, 18.486], [-7.096, 5.879, 18.48], [-9.352, -3.241, 18.473], [-3.582, 1.546, 18.486], [-8.607, -0.201, 18.479], [-2.833, 4.582, 18.475], [-7.856, 2.846, 18.48], [-4.586, 6.746, 19.968], [-6.845, -2.372, 19.971], [-9.605, 5.011, 19.967], [-1.824, -0.637, 19.969], [-6.095, 0.673, 19.977], [-1.076, 2.41, 19.969], [-5.343, 3.713, 19.973], [-10.361, 1.973, 19.97], [-2.756, 7.82, 20.726], [-5.013, -1.296, 20.727], [-7.774, 6.087, 20.733], [-10.026, -3.03, 20.72], [-4.266, 1.758, 20.734], [-9.283, 0.014, 20.731], [-3.51, 4.79, 20.736], [-8.528, 3.05, 20.734], [-5.665, 8.707, 20.727], [-7.928, -0.406, 20.73], [-10.68, 6.97, 20.722], [-2.91, 1.339, 20.727], [-7.173, 2.635, 20.735], [-2.155, 4.369, 20.735], [-6.417, 5.671, 20.734], [-11.434, 3.93, 20.73], [-4.215, 8.258, 22.341], [-6.469, -0.855, 22.351], [-9.226, 6.534, 22.354], [-1.451, 0.9, 22.33], [-5.717, 2.198, 22.362], [-10.732, 0.457, 22.367], [-4.965, 5.229, 22.37], [-9.982, 3.484, 22.358], [-3.964, 0.022, 22.343], [-8.224, 1.32, 22.364], [-8.974, -1.72, 22.349], [-3.209, 3.07, 22.363], [-7.472, 4.361, 22.366], [-2.458, 6.093, 22.368], [-6.722, 7.399, 22.353], [-11.736, 5.661, 22.344]]}}], "notes_on_the_results": {"notes": ["at hole barriers under 0.02 eV the Fermi level is inside r²SCAN's own valence band, whose holes may hold the barrier up", "in 3 of its 4 cells the two crystals have mixed, so the interface isn't abrupt: the barrier there is that of the mixed layer found, and not of the contact's own crystal and face, and the interface energy includes the heat of that reaction, as far as this thin cell and short search let it go", "the search could add or remove atoms at the chemical potentials given, as if from a reservoir, and the interface energy includes what that gained; had the two crystals been their only source, with pure elements left over, the same cells would give 1.33 J/m², or less if those elements reacted in turn"]}, "run_times": ["structure search with the learned potential PET-MAD, 7 runs (204 to 258 atoms): 1,176 to 1,760 s each on 16 vCPUs (AMD EPYC).", "r²SCAN relaxation in our DFT code, 3 runs (215 to 258 atoms): 373 to 920 s each on 60 vCPUs (AMD EPYC, Intel Xeon).", "r²SCAN single point in our DFT code (216 atoms): 663 s on 60 vCPUs (AMD EPYC).", "r²SCAN single point in our DFT code, 3 runs (204 to 258 atoms): 264 to 394 s each on 60 vCPUs (AMD EPYC, Intel Xeon).", "r²SCAN relaxation in our DFT code (204 atoms): 675 s on 16 vCPUs (Intel Xeon)."]}